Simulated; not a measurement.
{"formula": "KPbP", "space_group": "P6_3mc", "property": "relaxed structure and formation energy", "method": {"name": "r²SCAN+rVV10", "program": "dft", "known_error": "On compounds with a large volume per atom in our tests, it missed measured formation enthalpies by 0.06 eV per atom and volumes by 1.7% on average. Its competing phases and elements may have used any of our builds. Put on one zero, their energies agreed within 0.13 meV per atom in nine of ten, but about one magnetic run in fifty ended in another state."}, "notes": ["A learned potential took the relaxation's first steps, and DFT finished it. No distortion of lower symmetry was looked for, except any that an order of spins or orbitals brings, so the crystal may be unstable against one.", "The values with spin–orbit coupling rest on a further run, with no atom moved. All the others leave it out. In our tests on four compounds of Pb, formation energies lay 0.12 eV per atom below measured enthalpies on average without the coupling, and 0.03 below with it.", "The hull is built from a list of measured and predicted phases of these elements, in the same method. Most of those were relaxed by a learned potential and then loosely by DFT, which in a few left the potential's cell as it was.", "Without spin–orbit coupling, which lowers free atoms of Tl, Pb, Bi and Po, the cohesive energy is too high.", "The formation energy is relative to bcc K, fcc Pb and black P (measured enthalpies usually start from red P or else from white P, which lies higher).", "With spin–orbit coupling a gap in r²SCAN+rVV10 is usually too narrow, so it needn't be nearer the real one than the gap without."], "caution": "Some of these results are doubtful; see the notes after them.", "values": {"formation_energy_eV_per_atom": -0.396, "energy_above_hull_meV_per_atom": 5, "cohesive_energy_eV_per_atom": 2.92, "band_gap_eV": 0.77, "gap_is_direct": false, "least_direct_gap_eV": 0.88, "density_g_per_cm3": 5.02, "volume_Å3_per_atom": 30.59, "magnetic_order": "none", "formation_energy_with_spin_orbit_eV_per_atom": -0.374, "band_gap_with_spin_orbit_eV": 0.63, "least_direct_gap_with_spin_orbit_eV": 0.71, "dimensions_of_bonding": 3, "is_polar": true, "nearest_neighbours_Å": {"Pb–P": 2.73, "K–P": 3.16}, "neighbours": {"K": "3 P at 3.16 Å [KP₃, with angles of 82°]", "Pb": "3 P at 2.73 Å [PbP₃ trigonal pyramid]", "P": "3 Pb at 2.73 Å and 3 K at 3.16 Å [PPb₃K₃ octahedron, angles 82 to 99°]"}, "shortest_distances_of_other_pairs_Å": {"K–Pb": 3.68}, "lowest_mixture_of_other_formulas": [{"formula": "K2P3", "space_group": "Fddd", "share_of_atoms": 0.556, "formation_energy_eV_per_atom": -0.56, "structure_is_from": "the Materials Project"}, {"formula": "K4Pb9", "space_group": "P2_1/m", "share_of_atoms": 0.255, "formation_energy_eV_per_atom": -0.24, "structure_is_from": "the Materials Project"}, {"formula": "K5Pb24", "space_group": "I-43m", "share_of_atoms": 0.19, "formation_energy_eV_per_atom": -0.148, "structure_is_from": "the Materials Project"}], "energy_above_that_mixture_meV_per_atom": 5}, "structure": {"cell": {"a": 4.14, "c": 12.367}, "sites": [["K", "2b", "1/3", "2/3", 0], ["Pb", "2a", 0, 0, 0.2264], ["P", "2b", "1/3", "2/3", 0.3329]], "relaxed_in": "r²SCAN+rVV10", "before_relaxation": {"source": "a calculated one, made by putting other elements into a structure from the Materials Project or the Crystallography Open Database and relaxing it with the learned potential PET-OMat", "space_group": "P6_3mc", "cell": {"a": 4.209, "c": 12.668}, "sites": [["K", "2b", "1/3", "2/3", 0], ["Pb", "2a", 0, 0, 0.2334], ["P", "2b", "1/3", "2/3", 0.3378]]}}, "notes_on_the_results": {"notes": ["Through its 3 P, Pb shares corners with 6 Pb (Pb–P–Pb 99°). That count leaves out K.", "The strongest bonds, judged by their lengths, form a three-dimensional network only if contacts that aren't among the listed neighbours are counted too, of which the shortest is K–Pb at 3.68 Å.", "Another structure of this formula, one built by analogy with a form of KPbBi, in space group Imm2, lies 105 meV per atom above the crystal.", "The relaxed crystal is itself among the listed phases, one built by analogy with a form of KSnAs.", "No moments survive from a start with parallel spins.", "The band gap is indirect, from a point near k = (0.08, 0, 0) to Γ. At their nearest, the two edges' k-points lie 0.13 Å⁻¹ apart. The least direct gap lies at Γ. Here k is in the reciprocal axes of the conventional cell.", "Spin–orbit coupling narrows the gap in r²SCAN+rVV10 little, if at all. In our tests on such compounds of Pb, Bi or Po, that gap was typically 20 to 30% narrower than HSE06's, which may itself be too wide."]}, "run_times": {"relaxation_and_ground_state": ["r²SCAN+rVV10 single point, 3 runs (6 atoms): from 4 s (72 k-points) to 15 s (72 k-points, spin-polarised) on 4 vCPUs, summing to 24 s.", "r²SCAN+rVV10 relaxation (6 atoms, 147 k-points, 6 steps): 11 s on 4 vCPUs (Intel Xeon 6975P-C).", "r²SCAN+rVV10 single point with band energies, 3 runs (6 atoms, 192 k-points): from 5 s (bands at 13 k-points) to 24 s (bands at 88 k-points) on 4 vCPUs, summing to 44 s.", "r²SCAN+rVV10+SOC single point with band energies, 2 runs (6 atoms, 72 k-points): 15 s (bands at 11 k-points) and 44 s (with a search for the band edges over many further k-points) on 4 vCPUs (Intel Xeon).", "Together these used 9.2 vCPU-minutes."]}}